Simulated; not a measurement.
{"formula": "PbFe3(PO4)(SO4)(OH)6", "space_group": "R3m", "property": "dielectric response", "method": {"name": "r²SCAN+U (U = 2.5 eV on Fe) finite displacements for the vibrations and the Born charges, by forces and Berry phases, and HSE06 perturbation theory for the electronic permittivity, at 0 K, in its magnetic order and averaged over that order's domains", "program": "dft", "known_error": "In our tests of this method on magnetic insulators in which HSE06 gave a value, most of them with a U, the electronic permittivity was typically 5% from the measured one (12 crystals, whose mean errors reached 10%), and the static one typically 7% (15, many measured at room temperature, whose mean errors reached 21%), but no tested crystal was molecular or hydrogen-bonded."}, "notes": ["Perturbation theory here doesn't take r²SCAN with spin, so the electronic permittivity is HSE06's, on the same structure.", "Harmonic stretches of bonds to H lie several per cent above the real ones.", "r²SCAN can greatly overstate the polar distortion of a salt of Pb or Bi, and the frequencies and the static permittivity may then be well off.", "Any group that turns in the real crystal, and would add to the static permittivity, is held here in one orientation.", "The indices and the reflectance, at normal incidence, hold well below the gap and above the vibrations, and the polarisability is by Clausius and Mossotti's relation. A single permittivity is a mean over directions, and the single index and the reflectance follow from the mean electronic permittivity. The principal indices are listed lowest first, and the birefringence is their spread.", "Tensors have x along a and y in the plane of a and b, and a Born tensor is that of the atom at its site's listed position, with a row for each direction of the field. An element's sites are numbered in the structure's order.", "The listed frequencies are harmonic, at Γ and transverse, with each degenerate set given once. Stability away from Γ wasn't calculated.", "The static permittivity is for a cell that keeps its shape, so it leaves out any part from a piezoelectric strain.", "The values leave out spin–orbit coupling.", "The remaining notes are on the crystal's structure and ground state.", "In our tests on oxides, the gap in r²SCAN with a U missed measured ones by 0.5 eV on average, and was about as often too wide as too narrow.", "r²SCAN+U can choose the wrong magnetic order, or give one to a crystal that really has none."], "caution": "The crystal's structure or ground state is in some doubt; see the notes after the results.", "structure": {"cell": {"a": 7.317, "c": 16.776}, "sites": [["Pb", "3a", 0, 0, -0.0021], ["Fe", "9b", 0.164, 0.836, 0.8279], ["H", "9b", 0.1337, 0.8663, 0.556], ["H", "9b", 0.1978, 0.8022, 0.1083], ["P", "3a", 0, 0, 0.6843], ["S", "3a", 0, 0, 0.3091], ["O", "3a", 0, 0, 0.3967], ["O", "3a", 0, 0, 0.5937], ["O", "9b", 0.1144, 0.8856, 0.7172], ["O", "9b", 0.1264, 0.8736, 0.1303], ["O", "9b", 0.207, 0.793, 0.5357], ["O", "9b", 0.2229, 0.7771, 0.9461]], "relaxed_in": "r²SCAN+U (U = 2.5 eV on Fe)", "starting_structure": "a measured one from the Crystallography Open Database"}, "values": {"static_permittivity": 25.3, "electronic_permittivity": 3.51, "ionic_permittivity": 21.8, "refractive_index": 1.87, "principal_refractive_indices": [1.869, 1.869, 1.88], "birefringence": 0.011, "reflectance_below_the_gap": 0.092, "electronic_polarisability_Å3_per_formula_unit": 28.2, "static_permittivity_tensor": [[22.5, 0, 0], [0, 22.5, 0], [0, 0, 30.9]], "electronic_permittivity_tensor": [[3.49, 0, 0], [0, 3.49, 0], [0, 0, 3.53]], "born_charges_e": [{"site": "Pb", "mean": 3.46, "tensor": [[3.01, 0, 0], [0, 3.01, 0], [0, 0, 4.36]]}, {"site": "Fe", "mean": 3.61, "tensor": [[3.95, -0.44, -0.01], [-0.44, 3.45, 0.01], [-0.4, 0.23, 3.42]]}, {"site": "H1", "mean": 0.69, "tensor": [[0.96, -0.39, -0.3], [-0.39, 0.51, 0.17], [-0.51, 0.29, 0.61]]}, {"site": "H2", "mean": 0.59, "tensor": [[0.75, -0.25, -0.21], [-0.25, 0.45, 0.12], [-0.35, 0.2, 0.57]]}, {"site": "P", "mean": 4.02, "tensor": [[4.07, 0, 0], [0, 4.07, 0], [0, 0, 3.92]]}, {"site": "S", "mean": 4.13, "tensor": [[4.25, 0, 0], [0, 4.25, 0], [0, 0, 3.89]]}, {"site": "O1", "mean": -1.76, "tensor": [[-1.33, 0, 0], [0, -1.33, 0], [0, 0, -2.64]]}, {"site": "O2", "mean": -1.97, "tensor": [[-1.62, 0, 0], [0, -1.62, 0], [0, 0, -2.65]]}, {"site": "O3", "mean": -1.97, "tensor": [[-2.41, 0.79, -0.74], [0.79, -1.5, 0.43], [-0.42, 0.24, -2.0]]}, {"site": "O4", "mean": -1.81, "tensor": [[-1.68, -0.52, -0.1], [-0.52, -2.28, 0.06], [0.01, -0.01, -1.48]]}, {"site": "O5", "mean": -1.92, "tensor": [[-1.81, -0.37, -0.04], [-0.37, -2.24, 0.02], [0.12, -0.07, -1.69]]}, {"site": "O6", "mean": -1.81, "tensor": [[-2.33, 0.81, -0.68], [0.81, -1.4, 0.39], [-0.52, 0.3, -1.71]]}], "infrared_active_frequencies_cm-1": [32, 55, 144, 156, 160, 206, 219, 219, 228, 233, 236, 273, 307, 316, 355, 357, 415, 431, 441, 452, 457, 494, 544, 556, 592, 607, 615, 714, 728, 861, 922, 966, 969, 995, 1053, 1059, 1080, 1113, 1131, 3239, 3324, 3492, 3540], "permittivity_that_each_adds": [9.13, 7.69, 0.04, 0.01, 0.61, 0.56, 0.02, 0.02, 0.55, 0.2, 0.68, 0.18, 0.17, 0.09, 0.0, 0.21, 0.01, 0.01, 0.04, 0.02, 0.33, 0.35, 0.01, 0.08, 0.05, 0.01, 0.04, 0.01, 0.12, 0.01, 0.01, 0.25, 0.0, 0.0, 0.12, 0.01, 0.07, 0.01, 0.05, 0.03, 0.01, 0.01, 0.0], "other_optical_frequencies_cm-1": [107, 135, 187, 432, 502, 996, 1057], "highest_polar_longitudinal_frequency_cm-1": 3548}, "measured": ["Measured: refractive index 1.93 (corkite, at 589 nm, in the basal plane)."], "ground_state": {"method": "r²SCAN+U", "program": "dft", "energy_above_hull_meV_per_atom": 0, "magnetic_order": "antiferromagnetic"}, "notes_on_the_results": {"notes": ["Of the 21.8 that the ions add to the mean permittivity, 9.13 comes from the vibration at 32 cm⁻¹ (kinetic energy 66% Pb, 16% O and 12% Fe) and 7.69 from that at 55 cm⁻¹ (64% Pb and 24% O). The polar vibrations' mean frequency, weighted by what each adds and taken over inverse squares, is 44 cm⁻¹.", "The lowest optical vibration's kinetic energy is 66% Pb, 16% O and 12% Fe, and the highest one's 94% H.", "For comparison, the crystal was relaxed again and calculated wholly in PBEsol, with a U of 3.5 eV on Fe. Its volume there is 1.2% smaller. Its gap on the k-mesh is then 1.99 eV. That gives a mean electronic permittivity of 4.32 and a static one of 26.3, with the lowest vibration at 34 cm⁻¹. That relaxation, and any run in PBEsol with phonons or Berry phases, count in this record's times, but not in its values.", "The remaining notes are on the crystal's structure and ground state.", "A non-collinear magnetic order, of which none was calculated, is likely to be lower.", "In its magnetic order, a distortion shifts atoms by up to 0.08 Å, which is averaged out in the structure that is given."]}, "run_times": {"this_property": ["r²SCAN+U finite-difference Γ-point phonons with their ground state (52 atoms, 32 k-points, spin-polarised): 2.4 h on 16 vCPUs (AMD EPYC).", "r²SCAN+U single point with Berry-phase polarisation, 157 runs (52 atoms, 48 k-points, spin-polarised): 48 to 93 s each on 16 vCPUs (AMD EPYC), summing to 3.0 h.", "HSE06 single point (52 atoms, 12 k-points, spin-polarised): 1.9 min on 16 vCPUs (AMD EPYC).", "HSE06 DFPT permittivity and Born charges with their ground state (52 atoms, 12 k-points, further k-points of its own for the field's response, spin-polarised): 11 min on 32 vCPUs (AMD EPYC).", "PBEsol+U single point (52 atoms, 24 k-points, spin-polarised): 31 s on 16 vCPUs (AMD EPYC).", "PBEsol+U relaxation, 2 runs (52 atoms, spin-polarised): 49 s (24 k-points, 8 steps) and 91 s (90 k-points, 2 steps) on 16 vCPUs (AMD EPYC).", "PBEsol+U single point with band energies, 2 runs (52 atoms, 90 k-points, spin-polarised): 72 s (bands at 14 k-points) and 2.3 min (bands at 88 k-points) on 16 vCPUs (AMD EPYC).", "PBEsol+U DFPT Γ-point phonons, permittivity and Born charges with their ground state (52 atoms, 32 k-points, further k-points of its own for the field's response, spin-polarised): 10 min on 16 vCPUs (AMD EPYC).", "Together these used 99 vCPU-hours."]}}